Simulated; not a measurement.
{"material": "amorphous Sn₅₃Ga₃₈Zn₉ oxide", "nominal_atomic_percent": {"Ga": 13.97, "O": 63.24, "Sn": 19.49, "Zn": 3.31}, "how_its_cells_were_made": "The learned potential PET-MAD-S 1.6 cooled 6 melts of about 100 atoms (starting temperature 3300 to 4000 K) at 72 to 88 K/ps, with its pressure corrected to DFT's, to 45% of their starting temperature, and then to 300 K in a few ps. VASP, in r²SCAN+rVV10 without spin, then relaxed each glass's atoms and volume at 0 K. Springs kept the hot anions from pairing. So fast a quench leaves more disorder than a real glass has, and the composition may really crystallise or unmix.", "cell": "Number 4 of 6. One cell's values scatter about the glass's.", "atoms_in_the_cell": {"Ga": 14, "O": 62, "Sn": 19, "Zn": 3}, "structure": {"method": "A learned potential's quench, last relaxed in r²SCAN+rVV10 by our DFT code.", "cubic_cell_side_angstrom": 10.578, "positions_angstrom": {"Ga": [[4.66, 6.79, 1.46], [9.05, 8.64, 1.01], [4.17, 9.81, 0.33], [4.19, 6.81, 9.17], [10.54, 5.42, 5.93], [2.27, 2.07, 10.43], [5.1, 3.13, 0.65], [7.84, 3.58, 5.67], [6.0, 2.0, 3.85], [9.96, 5.53, 2.44], [6.57, 5.13, 3.32], [8.27, 3.22, 1.82], [9.85, 4.07, 9.66], [3.07, 2.15, 2.71]], "O": [[2.64, 9.35, 1.18], [0.19, 7.37, 5.51], [7.3, 1.77, 2.56], [6.12, 5.66, 7.44], [5.66, 9.29, 5.15], [9.28, 2.44, 5.18], [0.83, 4.88, 9.3], [9.21, 4.76, 0.82], [5.51, 2.66, 9.4], [5.48, 6.13, 10.42], [3.86, 4.09, 6.46], [3.13, 6.88, 0.31], [2.17, 3.34, 3.73], [10.15, 10.27, 1.56], [9.23, 2.6, 8.26], [6.77, 6.56, 2.15], [7.1, 8.38, 7.71], [1.56, 8.84, 7.97], [3.15, 0.52, 9.89], [8.68, 10.04, 9.91], [1.22, 5.61, 1.77], [2.77, 2.44, 8.36], [3.46, 5.12, 8.96], [1.12, 8.27, 2.94], [10.51, 8.14, 10.49], [7.4, 0.67, 4.84], [9.33, 10.32, 7.01], [3.01, 0.5, 3.63], [8.13, 8.39, 4.93], [6.71, 2.83, 7.03], [1.79, 1.38, 1.61], [4.8, 1.68, 5.22], [3.08, 6.36, 4.91], [1.43, 0.88, 6.47], [4.84, 2.24, 2.34], [7.72, 7.78, 10.49], [10.39, 10.35, 4.12], [3.9, 7.28, 7.26], [9.82, 2.2, 2.42], [0.43, 0.3, 9.09], [0.59, 3.58, 6.58], [6.37, 3.73, 4.53], [8.7, 5.17, 6.19], [3.26, 3.4, 0.65], [8.43, 4.56, 3.22], [0.46, 2.62, 10.34], [4.1, 0.36, 7.24], [5.86, 10.54, 0.32], [6.6, 4.08, 1.24], [7.93, 9.44, 2.49], [9.61, 7.29, 7.89], [0.34, 5.1, 4.11], [2.53, 9.16, 5.26], [1.4, 5.92, 6.98], [9.34, 7.27, 2.44], [8.32, 2.24, 0.05], [6.07, 6.46, 4.62], [8.17, 5.03, 9.14], [6.77, 0.34, 8.06], [4.27, 5.33, 2.58], [4.74, 8.61, 9.52], [4.93, 8.42, 2.32]], "Sn": [[7.44, 9.85, 6.31], [7.34, 2.12, 8.84], [1.53, 10.18, 2.6], [3.99, 10.4, 5.25], [4.67, 2.41, 7.26], [7.89, 6.44, 7.61], [9.94, 1.02, 0.11], [6.52, 8.25, 3.51], [2.41, 5.3, 3.37], [10.26, 1.67, 6.79], [7.38, 5.81, 0.3], [6.67, 9.35, 9.51], [9.99, 8.34, 4.05], [2.08, 7.65, 6.36], [10.15, 9.01, 8.66], [8.75, 0.62, 3.29], [4.75, 5.91, 6.04], [2.1, 4.28, 7.79], [2.28, 0.19, 8.12]], "Zn": [[2.28, 5.1, 0.06], [1.51, 7.72, 0.93], [0.2, 3.09, 3.92]]}}, "density": {"method": "The volume that VASP's r²SCAN+rVV10 gave after the learned potential's quench.", "known_error": "It was 4% from the measured density (root mean square) in 45 oxide glasses and dense films.", "g_per_cm3": 6.2}, "thermal_conductivity": {"method": "Calculated by the harmonic theory of Allen and Feldman, in r²SCAN+rVV10 without spin, by our plane-wave PAW DFT code. That relaxed the cell's atoms again at its volume, to 0.003 eV/Å, and found its force constants by perturbation theory, at 500 eV and Γ. They were interpolated to 4×4×4 wavevectors, with the long-ranged forces of the Born charges. A mode's diffusivity sums its couplings to the others by the heat flux, and we gave that sum's delta function a Gaussian's standard deviation of 1.1 meV, which is four spacings of the lower half of the modes. The modes have Bose–Einstein statistics, and the structure is frozen at every temperature. Anharmonicity, the long free paths of sound waves, any electrons' heat and a film's interfaces are left out.", "known_error": "It usually reads low, and it failed its check on films. For about 55 bulk oxide glasses at room temperature, it gave a median 0.8 of the measured value, and 0.65 to 1.1 for eight in ten. About a quarter of those were measured as diffusivities, which we multiplied by our own heat capacities. For 19 oxide and nitride films the median was 0.8 too, but that range was 0.5 to 1.6, and it predicted the changes between one laboratory's films no better than assuming none. In–Zn and In–Ga–Zn oxides read 0.45 to 0.75, and no oxide of Hf or Zr could be checked. Other temperatures are nearly unchecked, and the cold values can be much lower still, as Si₃N₄'s was at 100 K.", "at_300_k_w_per_m_k": 0.845, "along_x_y_and_z_at_300_k_w_per_m_k": [0.916, 0.799, 0.821], "by_temperature_w_per_m_k": {"100 K": 0.457, "150 K": 0.611, "200 K": 0.718, "250 K": 0.793, "300 K": 0.845, "400 K": 0.91, "500 K": 0.946, "600 K": 0.967}}, "dielectric_response": {"method": "Perturbation theory in r²SCAN+rVV10 by our DFT code, on a shifted 2×2×2 mesh, with the ions' part from the harmonic modes at Γ. One soft mode can dominate that part in a cell.", "known_error": "These weren't themselves checked against measurements. In 356 oxide cells both constants were a median 2% above those of a method in VASP, whose static constant erred by about 25% against measured oxides. That one was 1.6 to 1.8 times too high for five of nine films with much La or Zr, and only 0.4 to 0.6 of the four highest measured constants, those of Nb₂O₅, SrTa₂O₆, LaLuO₃ and a bismuth borate.", "electronic_dielectric_constant": 4.19, "static_dielectric_constant": 15.6, "mean_born_charges_e": {"Ga": 3.13, "O": -2.05, "Sn": 4.03, "Zn": 2.25}}, "run_times": ["r²SCAN+rVV10 relaxation, perturbation theory with a field and Allen–Feldman sums in our DFT code (98 atoms): 1,113 s on 16 vCPUs (AMD EPYC)."]}